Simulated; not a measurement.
{"compound": "C8H12O8Si", "formula": "C8H12O8Si", "g_per_mol": 264.3, "smiles": "CC(=O)O[Si](OC(C)=O)(OC(C)=O)OC(C)=O", "crystal": "The start is a measured structure (at 173 K, Wicke et al., 2002, doi:10.1107/S1600536802012916; COD 2201557). As it's used here, it's in P-42_1c and is made of molecules, with 2 C8H12O8Si in a primitive cell.", "method": "Plane-wave PAW DFT in VASP 6.6.1, at 520 eV, without spin–orbit coupling. rev-vdW-DF2 relaxed the crystal, with its cell and in its starting symmetry unless a mode at Γ proved clearly unstable, and the free molecule. r²SCAN-D4, r²SCAN+rVV10 and, in all but the dearest crystals, PBE0-D4 are single points on those structures. The compound is taken to stay this crystal and to evaporate whole: melting, other crystal forms, the loss of a ligand and decomposition weren't calculated, so a value doesn't show that it can be sublimed. Each molecule is in a cube that keeps it over 9 Å from its images, with a dipole correction. The crystal's k-mesh is 2×2×2 for its energies, in a primitive cell of 7.2×7.2×11.2 Å. PBE0's exact exchange is cut off at 7 Å in both phases. No larger or smaller molecule was tried in the vapour. Every method shares rev-vdW-DF2's harmonic vibrations. The crystal has no thermal expansion or disorder, which overstates the entropy of sublimation and the pressure. The gas is ideal, with one conformer and any mirror image. Above its melting point the real pressure is the liquid's, which is lower. The vibrations come from finite differences, of 0.015 Å in the gas and 0.015 Å in the crystal, in a cell of 232 atoms at one k-point, with Phonopy and no dipole–dipole correction. Imaginary modes count as real, and none as under 8 cm⁻¹. By our own approximation, each group that can turn has a weak further spring, so that its entropy tends to a free rotor's and doesn't grow without limit.", "known_errors": ["In a check against measurements, rev-vdW-DF2 met our marks for enthalpies and temperatures, but missed our mark for changes between like compounds. They're mostly halides, carbonyls, cyclopentadienyls and β-diketonates, with no amide or alkoxide. Some vibrations, single points and gases' shapes were redone after its first scores.", "On 69 measured crystals the enthalpy's mean error was 13% in rev-vdW-DF2, 13% in r²SCAN-D4, 19% in r²SCAN+rVV10 and 11% in PBE0-D4, with biases of +8%, +3%, +17% and +3%. Part of that is the measurements', as two of one compound differ by 13% on average, in the 39 that have several. In rev-vdW-DF2 the change between 92 like pairs was off by 14 kJ/mol (81% of its mean size), with the right sign in 40 of the 53 changes of 10 kJ/mol or more.", "On 29, the kelvins at which a measured pressure is reached were off by 8%, 12%, 8% and 12%, in that order of methods, and the pressures by a mean 1.0, 1.6, 1.0 and 1.7 powers of ten. For the 16 metal-organics, hypothetical packings included, log10 of the calculated pressure over the measured one averaged +1.2, +1.9, +0.1 and +2.4, and 9 M(acac)3's entropies of sublimation were 12 to 20% too high, which r²SCAN+rVV10's high enthalpies offset.", "Hypothetical packings were off by 24% in 25 enthalpies and 15% in 6 temperatures, in rev-vdW-DF2. The worst temperature, ZrBr4's, was off by -44%.", "A second DFT program, our DFT code, repeated 44 early crystals' static energies on the same structures. It differed by a mean 1.5% in r²SCAN+rVV10, but was always lower in rev-vdW-DF2: by 4 to 7% for compounds with carbon, and by up to 18% for halides.", "In small crystals, 680 eV (six tested) or finer grids (five) moved the static energies by 0.6% at most. Another 3 Å on the least vacuum and the mesh's least repeat (eleven) moved them by up to 0.3%, or 2% in SbI3. A larger cell for the vibrations moved six crystals' entropies by up to 1.6%, and their lowest optical modes by up to 7%, but in 39 whose first cell had forces of over 0.04 eV/Å it moved the entropy by up to 6%, and in 17 of those a low mode by 10 to 58%. ", "For a random 30 early molecules of over 35 atoms, a longer search of the gas's shapes, from another seed, gained at most 0.6 kJ/mol (0.3% of the static energy). "], "spin": {"net_unpaired_electrons": "0", "about": "No other spin of the crystal's own molecule was calculated."}, "sublimation": [{"change": "C8H12O8Si, crystal → C8H12O8Si, gas", "static_energy_kJ_per_mol": {"rev-vdW-DF2": 130.6, "r²SCAN-D4": 123.8, "r²SCAN+rVV10": 137.4, "PBE0-D4": 120.8, "range": "16.6 kJ/mol, 13% of their mean size"}, "enthalpy_at_298_K_kJ_per_mol": {"rev-vdW-DF2": 125.4, "r²SCAN-D4": 118.6, "r²SCAN+rVV10": 132.2, "PBE0-D4": 115.6, "range": "16.6 kJ/mol, 14% of their mean size"}, "entropy_at_298_K_and_1_bar_J_per_mol_K": 263, "zero_point_change_kJ_per_mol": -5.5}], "vapour_pressure_over_the_crystal": {"°C": [25, 75, 125, 175], "log10_Pa": {"r²SCAN-D4": [-2.1, 0.9, 3.1, 4.8], "r²SCAN+rVV10": [-4.4, -1.1, 1.3, 3.3], "PBE0-D4": [-1.5, 1.4, 3.5, 5.2]}, "K_at_which_it_is_133_Pa_(1_Torr)": {"rev-vdW-DF2": 395, "r²SCAN-D4": 374, "r²SCAN+rVV10": 417, "PBE0-D4": 364, "range": "53 K, 14% of their mean size"}}, "parts_of_the_first_static_energy_kJ_per_mol": {"parting_the_rigid_molecules_in_rev-vdW-DF2": 137.9, "their_relaxing_in_the_gas_in_rev-vdW-DF2": -7.3, "the_D4_term_of_r²SCAN-D4": 58.7, "the_D4_term_of_PBE0-D4": 100.6}, "in_rev-vdW-DF2": {"mean_bonds_Å": {"measured": {"Si–O": 1.638}, "relaxed_crystal": {"Si–O": 1.656}, "gas": {"Si–O": 1.655}}, "crystal": {"density_g_per_cm3": 1.522, "short_contacts_between_molecules_Å": {"O···H": 2.3, "C···C": 3.56, "O···C": 3.35}, "lowest_optical_modes_at_Γ_cm-1": "37 37 55 55 57 57 63 63 76 77 77 78", "space_group": "P-42_1c", "hall_symbol": "P -4 2n", "cell_Å_and_degrees": [7.181, 7.181, 11.181, 90.0, 90.0, 90.0], "fractional_sites": "Si 0.0000 0.0000 0.0000; O 0.3705 0.1788 0.9603; O 0.1558 0.0829 0.0954; C 0.3196 0.1704 0.0642; C 0.4169 0.2498 0.1704; H 0.5594 0.2897 0.1465; H 0.4142 0.1534 0.2467; H 0.3400 0.3754 0.1986"}, "gas": {"C8H12O8Si": {"search": "The learned potential OrbMol-v2 relaxed 40 shaken starts, with any groups turned, and no other isomer tried. DFT relaxed the shape that it has in the crystal's start, and the potential's lowest. The second ended lower, by 0.7 kJ/mol.", "dipole_D": 0.0, "symmetry_within_0.3_Å": {"symmetry_number": 2}, "lowest_modes_cm-1": "27 29 32 32 42 42 54 57 68 109 109 109", "structure_Å": "Si 0.000 0.000 0.000; O 0.215 -2.404 1.731; O -1.635 2.468 0.239; O 1.755 2.376 -0.310; O -0.335 -2.440 -1.660; O 1.312 -0.921 0.409; O -0.374 0.923 1.321; O 0.418 0.865 -1.348; O -1.356 -0.867 -0.383; C 1.242 -2.061 1.177; C -1.096 2.093 1.262; C 1.197 1.999 -1.322; C -1.343 -2.031 -1.117; C 2.554 -2.783 1.207; C -1.099 2.803 2.581; C 1.233 2.669 -2.661; C -2.689 -2.688 -1.127; H 2.497 -3.635 1.892; H 3.356 -2.095 1.508; H 2.788 -3.132 0.190; H -1.749 3.682 2.533; H -0.068 3.109 2.819; H -1.426 2.119 3.377; H 1.927 3.515 -2.638; H 1.527 1.947 -3.437; H 0.220 3.018 -2.909; H -2.674 -3.561 -1.787; H -2.939 -2.995 -0.100; H -3.457 -1.971 -1.448"}}}, "run_times": ["r²SCAN single point on a molecule, to choose its spin, in VASP (29 atoms): 49 s on 16 vCPUs (AMD EPYC).", "rev-vdW-DF2 relaxation of a crystal and its cell in VASP (58 atoms): 137 s on 16 vCPUs (AMD EPYC).", "rev-vdW-DF2 force constants of a crystal by finite differences in VASP, 2 runs (232 atoms): 2,554 to 2,737 s each on 32 vCPUs (AMD EPYC).", "phonons and free energies from the force constants, in Phonopy (58 atoms): 3 s on 4 vCPUs (Intel Xeon).", "single points on a crystal, up to r²SCAN+rVV10, in VASP (58 atoms): 99 s on 16 vCPUs (Intel Xeon).", "single points on a crystal, up to PBE0, in VASP (58 atoms): 372 s on 16 vCPUs (AMD EPYC).", "rev-vdW-DF2 single point on a molecule in its crystal's shape, in VASP (29 atoms): 166 s on 16 vCPUs (AMD EPYC).", "a search of a molecule's shapes, with the learned potential OrbMol-v2 (29 atoms): 89 s on 8 vCPUs (AMD EPYC).", "rev-vdW-DF2 relaxation of a molecule in VASP, 2 runs (29 atoms): 528 to 1,998 s each on 16 vCPUs (AMD EPYC).", "rev-vdW-DF2 force constants of a molecule by finite differences in VASP (29 atoms): 2,364 s on 16 vCPUs (AMD EPYC).", "single points on a molecule, up to r²SCAN+rVV10, in VASP (29 atoms): 315 s on 16 vCPUs (Intel Xeon).", "single points on a molecule, up to PBE0, in VASP (29 atoms): 338 s on 16 vCPUs (AMD EPYC)."]}